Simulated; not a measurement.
{"formula": "Y4PdAu3", "space_group": "Pmm2", "property": "surface energy and work function", "of": {"face": "(0 0 1)", "terminations": ["Y, with Au at 0.60 Å beneath it as cut", "Y, with Pd at 0.55 Å beneath it as cut"]}, "method": {"name": "r²SCAN on a slab", "program": "dft", "known_error": "In our r²SCAN tests, work functions were 0.2 eV too low on average and up to 0.7 (37 faces of 16 crystals), and five elements' mean surface energies within 21% of measurement; compounds' are untested."}, "notes": ["The surface stress is rough: in our test on one face of a metal, it went from 0.8 to 1.9 N/m with the mesh and the thickness.", "The cut breaks 5.7 Y–Au (2.97 Å) and 5.7 Y–Pd (2.92 Å) bonds per nm², for the two new faces together.", "The slab's two sides differ, so its energy and stress are their means, and any pair of numbers is in the order of the terminations.", "The slab is bare and stoichiometric. A learned potential (PET-OMat) chose its cut and starting positions, from which r²SCAN relaxed it, with its middle held. A reconstruction may have been missed, and no other thickness was tried.", "The values leave out spin–orbit coupling."], "structure": {"cell": {"a": 3.755, "b": 4.638, "c": 10.779}, "sites": [["Y", "1a", 0, 0, 0], ["Y", "1b", 0, 0.5, 0.2829], ["Y", "1c", 0.5, 0, 0.5106], ["Y", "1d", 0.5, 0.5, 0.7796], ["Pd", "1a", 0, 0, 0.729], ["Au", "1b", 0, 0.5, 0.5595], ["Au", "1c", 0.5, 0, 0.2318], ["Au", "1d", 0.5, 0.5, 0.0554]], "relaxed_in": "r²SCAN", "starting_structure": "a calculated one from the Alexandria database", "slab": {"atoms": 8, "thickness_A": 10.8, "surface_cell": {"a": 3.76, "b": 4.64, "gamma": 90.0}}}, "values": {"mean_surface_energy_J_per_m2": 1.08, "work_function_eV": [3.29, 3.11], "mean_tensile_surface_stress_averaged_over_directions_N_per_m": 1.1, "outer_atoms_move_out_from_slab_middle_A": [{"Y": -0.12}, {"Y": -0.08}]}, "ground_state": {"method": "r²SCAN", "program": "dft", "energy_above_hull_meV_per_atom": 0, "magnetic_order": "none"}, "notes_on_the_results": {"notes": ["Another cut of this face gives 1.03 J/m², as the mean of its two sides."]}, "run_times": {"this_property": ["The learned potential PET-OMat, first guess at the structure, which DFT may not use (8 atoms): 8 s on 4 vCPUs (AMD EPYC).", "The learned potential PET-OMat, screening and relaxations of candidate slabs, 3 runs (at most 112 atoms): from 22 s (1 face) to 2.8 min (13 faces) on 16 vCPUs (AMD EPYC), summing to 4.1 min.", "r²SCAN relaxation in a fixed cell, 5 runs (cell with vacuum): from 15 s (8 atoms, 80 k-points, 4 steps) to 3.8 min (48 atoms, 20 k-points, 4 steps) on 16 vCPUs (Intel Xeon), summing to 7.6 min.", "r²SCAN single point, 2 runs (8 atoms, 180 k-points, cell with vacuum): 78 to 89 s each on 4 vCPUs (Intel Xeon).", "r²SCAN single point, 7 runs: from 19 s (8 atoms, 1,260 k-points) to 5.7 min (48 atoms, 45 k-points, cell with vacuum) on 16 vCPUs (Intel Xeon), summing to 14 min.", "Together these used 6.9 vCPU-hours.", "These runs were for 5 cuts of its faces together."]}}